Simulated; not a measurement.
{"formula": "Ti4NiSi4", "space_group": "Pnma", "property": "orbital make-up of the electronic states", "method": {"name": "r²SCAN, with Löwdin's projections of the states", "program": "our DFT code", "known_error": "In our tests on 61 crystals, our DFT code and VASP agreed within 0.05 eV on a centre and 1 point on a share nine times in ten, but another choice of orbitals often changes a share by 10 to 60% of itself, and typically moves a centre by 0.1 eV, or by 0.3 for an early metal's d and 0.7 for a metal's p."}, "notes": ["Our DFT code projects the states on free atoms' orbitals, made orthogonal by Löwdin's method, and our own script averages over energy, so counts and shares are approximate.", "A shell's centre is the mean energy of the middle 80% of its filled states, over all its element's atoms, and its marks are the means around their 10% and 90% points. Its count includes its share of the bonds, so a formally empty shell has one too.", "Energies are from the Fermi level, and states are counted down to −12 eV, or −17 for Ti 3d and Si 3p. A shell may have gaps between its marks, so its centre is a mean and needn't be a level. Weight in a distant band can pull a mark far out, and the centre too.", "Densities of states are of both spins, and are converged to about 5%, except beside narrow peaks and in dips. Those at the Fermi level are averaged over about 0.1 eV, so beside a steep edge they take in its tail.", "The rest of the states lies in shells that aren't named, such as most elements' outer s, or in no orbital, as between the atoms. Most metals' empty p shells aren't projected on, so their neighbours' counts and shares take in part of that weight."], "values": {"filled_shells": {"Ti 3d": {"electrons_per_atom": 3.0, "centre_eV": -1.95, "lower_mark_eV": -5.4, "upper_mark_eV": -0.3}, "Ni 3d": {"electrons_per_atom": 8.9, "centre_eV": -2.84, "lower_mark_eV": -4.7, "upper_mark_eV": -1.2}, "Si 3p": {"electrons_per_atom": 3.1, "centre_eV": -3.8, "lower_mark_eV": -7.6, "upper_mark_eV": -1.4}}, "states_at_the_fermi_level_per_eV_per_atom": 0.56, "mean_states_per_eV_per_atom_in_ranges_from_the_fermi_level": {"−1.5 to 0 eV": 0.62, "−0.3 to 0 eV": 0.57, "0 to 0.3 eV": 0.58, "0 to 1.5 eV": 0.63}, "shares_at_the_fermi_level_percent": {"Ti 3d": 76, "Si 3p": 8, "Ni 3d": 8, "the rest": 8}, "states_at_the_fermi_level_per_eV_per_atom_of_its_element": {"Ti 3d": 0.96, "Ni 3d": 0.4, "Si 3p": 0.11}}, "structure": {"cell": {"a": 15.595, "b": 5.065, "c": 12.726}, "sites": [["Ti", "4c", 0.0373, 0.25, 0.1507], ["Ti", "4c", 0.053, 0.25, 0.5305], ["Ti", "4c", 0.0534, 0.25, 0.7637], ["Ti", "4c", 0.2098, 0.25, 0.321], ["Ti", "4c", 0.3208, 0.25, 0.9569], ["Ti", "4c", 0.3517, 0.25, 0.6817], ["Ti", "8d", 0.1343, 0.0032, 0.9573], ["Ni", "8d", 0.1844, 0.0026, 0.6584], ["Si", "4c", 0.1984, 0.25, 0.1155], ["Si", "4c", 0.2164, 0.25, 0.8062], ["Si", "4c", 0.2292, 0.25, 0.5193], ["Si", "4c", 0.3789, 0.25, 0.2894], ["Si", "4c", 0.4322, 0.25, 0.1125], ["Si", "4c", 0.4859, 0.25, 0.5552], ["Si", "8d", 0.0649, 0.5041, 0.3403]], "relaxed_in": "r²SCAN", "starting_structure": "a calculated one from the Materials Project"}, "ground_state": {"method": "r²SCAN", "program": "our DFT code", "energy_above_hull_meV_per_atom": 27, "magnetic_order": "none"}, "notes_on_the_results": {"notes": ["Within 1.5 eV of the Fermi level the density of states, per eV and atom and averaged over about 0.1 eV, is highest (0.84) at the upper end of that range. Within 1.5 eV of the Fermi level it is lowest (0.47) at +0.60 eV."]}, "run_times": {"this_property": ["Our DFT code, r²SCAN single point with density of states (72 atoms, 63 k-points, 390-point k-mesh for the density of states): 11 min on 16 vCPUs (AMD EPYC)."]}}